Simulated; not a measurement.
{"formula": "Sr3Sc2O6", "space_group": "I4/mmm", "property": "Raman spectrum", "method": {"name": "harmonic modes at Γ, from force constants, Born charges and Raman tensors by perturbation theory in r²SCAN, with Placzek's formula for a powder's areas at 532 nm and 300 K, off resonance", "program": "The DFT code, with our own scripts for the modes, their symmetries and their areas", "known_error": "In our tests on 40 insulators, half of 110 measured Raman lines were met within 1.4%, and nine in ten within 7%; the line of largest area was the one that is measured strongest in 8 of 10 crystals (whose spectra we took from memory), and no efficiency was set against a measured one."}, "notes": ["Strongest means of largest area. Widths aren't calculated, and a narrow line may stand taller.", "Only a few kinds of bond are examined in naming a mode's motion, so it may also stretch others.", "Wavevectors q are in the reciprocal axes of the conventional cell.", "The remaining notes are on the crystal's structure and ground state.", "The gap in r²SCAN is typically 20 to 30% too narrow, by our tests."], "caution": "Some of these results are doubtful; see the notes after them.", "structure": {"cell": {"a": 4.056, "c": 20.066}, "sites": [["Sr", "2a", 0, 0, 0], ["Sr", "4e", 0, 0, 0.1811], ["Sc", "4e", 0, 0, 0.3986], ["O", "4e", 0, 0, 0.3013], ["O", "8g", 0, 0.5, 0.0826]], "relaxed_in": "r²SCAN", "starting_structure": "a calculated one, made by putting other elements into a structure from the Materials Project or the Crystallography Open Database and relaxing it with the learned potential PET-OMat"}, "values": {"lines_allowed_by_symmetry": 10, "strongest_line_cm-1": 681, "strongest_line_percent_of_area": 25, "strongest_line_efficiency_1e-9_per_cm_per_sr": 87, "total_efficiency_1e-9_per_cm_per_sr": 350, "lines": [{"frequency_cm-1": 69, "symmetry": "Eg", "area_percent_of_strongest": 95, "kinetic_energy_and_motion": "Sr 89%"}, {"frequency_cm-1": 130, "symmetry": "Eg", "area_percent_of_strongest": 2, "kinetic_energy_and_motion": "O 64%, Sc 34%"}, {"frequency_cm-1": 182, "symmetry": "A1g", "area_percent_of_strongest": 19, "kinetic_energy_and_motion": "Sr 98%"}, {"frequency_cm-1": 205, "symmetry": "A1g", "area_percent_of_strongest": 25, "kinetic_energy_and_motion": "Sc 62%, O 36%"}, {"frequency_cm-1": 232, "symmetry": "Eg", "area_percent_of_strongest": 18, "kinetic_energy_and_motion": "O 83%"}, {"frequency_cm-1": 253, "symmetry": "B1g", "area_percent_of_strongest": 2, "kinetic_energy_and_motion": "O 100%"}, {"frequency_cm-1": 320, "symmetry": "Eg", "area_percent_of_strongest": 48, "kinetic_energy_and_motion": "O 58%, Sc 41%"}, {"frequency_cm-1": 440, "symmetry": "A1g", "area_percent_of_strongest": 28, "kinetic_energy_and_motion": "O 87%"}, {"frequency_cm-1": 528, "symmetry": "Eg", "area_percent_of_strongest": 66, "kinetic_energy_and_motion": "O 90%; stretches Sc–O"}, {"frequency_cm-1": 681, "symmetry": "A1g", "area_percent_of_strongest": 100, "kinetic_energy_and_motion": "O 77%, Sc 23%; stretches Sc–O"}], "optical_modes_by_where_symmetry_allows_them": {"Raman": "4A1g + B1g + 5Eg", "infrared": "4A2u + 5Eu", "neither Raman nor infrared": "B2u"}, "mean_electronic_permittivity": 3.74}, "ground_state": {"method": "r²SCAN", "program": "dft", "energy_above_hull_meV_per_atom": 35, "magnetic_order": "none"}, "notes_on_the_results": {"notes": ["The line at 69 cm⁻¹ is 95% as strong as the strongest, so a small error could make them change places.", "In the vibration at 681 cm⁻¹, with the largest move of an atom taken as 0.1 Å, the first-order changes of length include −0.01 to +0.13 Å for Sc–O (1.95 to 2.06 Å long, and changing most at 1.95) and −0.10 to +0.01 Å for Sr–O (2.41 to 2.89 Å long, and changing most at 2.41).", "For the three strongest lines, the sites with at least 15% of the kinetic energy are: O1 (74%) and Sc (23%) in the A1g line at 681 cm⁻¹; Sr2 (89%) in the Eg line at 69 cm⁻¹; O2 (90%) in the Eg line at 528 cm⁻¹. An element's sites are numbered in the structure's order.", "Its harmonic spectrum, by frozen waves, has a mode of 70i cm⁻¹ at q = (1/2, 1/2, 0), so the crystal may distort at 0 K, and all of this is for the undistorted structure."]}, "run_times": {"this_property": ["r²SCAN DFPT Γ-point phonons, permittivity and Born charges with their ground state (11 atoms, 64 k-points, further k-points of its own for the field's response): 15 s on 16 vCPUs (AMD EPYC).", "r²SCAN DFPT Raman tensors and χ⁽²⁾ with their ground state (11 atoms, 4×4×4 k-mesh, 6×6×6 k-mesh for the density and further k-points of its own for the field's response): 27 s on 16 vCPUs (AMD EPYC).", "Together these used 11 vCPU-minutes."]}}